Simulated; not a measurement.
{"formula": "HgTe", "space_group": "F-43m", "property": "relaxed structure and ground state", "method": {"name": "BEEF-vdW", "program": "VASP 6.6.1", "in_general": "The crystal is relaxed with density functional theory in VASP, a plane-wave PAW code, using BEEF-vdW, a nonlocal van der Waals functional that was trained on molecules, solids and surfaces, with spin. DFT starts from a learned potential's guess (PET-MAD or PET-OMat) where that lies near the starting structure, and from the starting structure too where the guess goes far. A few collinear magnetic orders are tried wherever a moment survives, and the relaxation keeps the starting symmetry unless such an order lowers it. All this is at 0 K, for perfectly ordered crystals, without zero-point energy, spin–orbit coupling or a Hubbard U. VASP gives the energies, forces and stresses, and our own optimiser moves the atoms and the cell, with the stress corrected for the finite cutoff."}, "structure": {"cell": {"a": 6.739}, "sites": [["Hg", "4a", 0, 0, 0], ["Te", "4c", 0.25, 0.25, 0.25]], "relaxed_in": "BEEF-vdW", "starting_structure": "a measured one from the Crystallography Open Database", "before_relaxation": {"space_group": "F-43m", "cell": {"a": 6.46}, "sites": [["Hg", "4a", 0, 0, 0], ["Te", "4c", 0.25, 0.25, 0.25]]}}, "values": {"volume_Å3_per_atom": 38.26, "density_g_per_cm3": 7.12, "formation_energy_eV_per_atom": -0.025, "band_gap_eV": 0.0, "magnetic_order": "none"}, "measured": ["Measured at an unlisted temperature: a = 6.460 Å (Delves and Lewis, Journal of Physics and Chemistry of Solids 24, 549, 1963; COD 1537778). The relaxed volume is 13.5% larger."], "notes_on_the_results": {"notes": ["Relaxed HgTe: space group F-43m, 2 atoms in the primitive cell, 38.26 Å³ per atom, 7.12 g/cm³", "Neighbours: Hg has 4 Te at 2.92 Å [HgTe₄ tetrahedron]. Te has 4 Hg at 2.92 Å.", "Formation energy: −0.025 eV per atom, from fcc Hg (space group Fm-3m, not its usual form; BEEF-vdW hardly binds mercury, so this is a much expanded insulator, and not the metal) and trigonal Te (space group P3_121).", "Magnetism: no moments. No lower state came from starting with parallel spins.", "Band gap (BEEF-vdW): none, or under 0.05 eV, as the valence and conduction bands touch or nearly do. The density of states at the Fermi level, averaged over about 0.1 eV, is under 0.02 per eV per atom."]}, "run_times": {"this_calculation": ["VASP, BEEF-vdW single point, 3 runs (2 atoms, light settings): from 17 s (8×8×8 k-mesh) to 23 s (8×8×8 k-mesh, spin-polarised) on 16 vCPUs (AMD EPYC), summing to 59 s.", "The learned potential PET-OMat, finite-difference Hessian to precondition DFT's relaxation, 2 runs (2 atoms): 10 to 11 s each on 4 vCPUs (AMD EPYC).", "VASP, BEEF-vdW relaxation, 2 runs (2 atoms, 3 steps): 68 s (9×9×9 k-mesh) and 68 s (11×11×11 k-mesh) on 16 vCPUs (AMD EPYC).", "VASP, BEEF-vdW single point with band energies (2 atoms, 8×8×8 k-mesh, bands at 243 k-points): 48 s on 16 vCPUs (AMD EPYC).", "Together these used 66 vCPU-minutes."]}}